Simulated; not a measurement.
{"formula": "YCoRhSi2", "space_group": "I-4m2", "property": "plasma frequency and Fermi velocity", "method": {"name": "r²SCAN", "program": "The DFT code and BoltzTraP2 26.3.1", "known_error": "In our tests on 28 metals, its plasma frequencies missed the measured ones by 13% in the median and were mostly too high, most of all in the magnets Fe and FeSn, at 1.7 and 2.6 times the measured."}, "notes": ["BoltzTraP2 interpolated the bands from 264 irreducible k-points. The sums over the Fermi surface are at 300 K, without spin–orbit coupling. The plasma frequency is Drude's, unscreened. All electrons are taken to have one mean free path λ, which isn't calculated. Correlations that make electrons heavier are left out.", "The remaining notes are on the crystal's structure and ground state.", "r²SCAN puts the magnetic metals Cr, Fe and Co too low in energy beside many of their compounds, so one that has been made can seem unstable, most of all where that element is among its competing phases."], "structure": {"cell": {"a": 3.947, "c": 9.887}, "sites": [["Y", "2a", 0, 0, 0], ["Co", "2c", 0, 0.5, 0.25], ["Rh", "2d", 0, 0.5, 0.75], ["Si", "4e", 0, 0, 0.3749]], "relaxed_in": "r²SCAN", "starting_structure": "a calculated one from the Open Quantum Materials Database"}, "values": {"plasma_frequency_eV": 4.06, "rms_fermi_velocity_1e5_m_per_s": 4.56, "resistivity_times_mean_free_path_1e-16_ohm_m2": 15.7, "lowest_plasma_frequency_eV": 3.48, "highest_plasma_frequency_eV": 5.03, "resistivity_times_mean_free_path_along_best_axis_1e-16_ohm_m2": 11.3, "resistivity_times_mean_free_path_along_worst_axis_1e-16_ohm_m2": 19.4}, "ground_state": {"method": "r²SCAN", "program": "dft", "energy_above_hull_meV_per_atom": 21, "magnetic_order": "none"}, "notes_on_the_results": {"notes": ["The plasma frequency is 3.48 eV in the ab plane and 5.03 along c, with a root mean square of 4.06. On their own k-mesh, these sums have 0.47 states per eV and atom at the Fermi level.", "The resistivity times λ is 19.4 × 10⁻¹⁶ Ω m² in the ab plane and 11.3 along c, with a harmonic mean of 15.7."]}, "run_times": {"this_property": ["r²SCAN single point with band energies, 3 runs (5 atoms, 576 k-points): from 12 s (bands at 100 k-points) to 20 s (bands at 320 k-points) on 4 vCPUs (AMD EPYC), summing to 49 s.", "BoltzTraP2, band interpolation and Boltzmann transport, 2 runs (5 atoms): 6 s (5 bands, 100 irreducible k-points) and 7 s (6 bands, 264 irreducible k-points) on 4 vCPUs (Intel Xeon).", "Together these used 4.1 vCPU-minutes."]}}